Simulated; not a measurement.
{"formula": "SrLa2In3", "space_group": "P4/mmm", "property": "orbital make-up of the electronic states", "method": {"name": "r²SCAN, with Löwdin's projections of the states", "program": "our DFT code", "known_error": "In our tests on 61 crystals, our DFT code and VASP agreed within 0.05 eV on a centre and 1 point on a share nine times in ten, but another choice of orbitals often changes a share by 10 to 60% of itself, and typically moves a centre by 0.1 eV, or by 0.3 for an early metal's d and 0.7 for a metal's p."}, "notes": ["Our DFT code projects the states on free atoms' orbitals, made orthogonal by Löwdin's method, and our own script averages over energy, so counts and shares are approximate.", "A shell's centre is the mean energy of the middle 80% of its filled states, over all its element's atoms, and its marks are the means around their 10% and 90% points. Its count includes its share of the bonds, so a formally empty shell has one too.", "Energies are from the Fermi level, and states are counted down to −12 eV, or −17 for La 5d, In 5s and In 5p. A shell may have gaps between its marks, so its centre is a mean and needn't be a level. Weight in a distant band can pull a mark far out, and the centre too.", "Densities of states are of both spins, and are converged to about 5%, except beside narrow peaks and in dips. Those at the Fermi level are averaged over about 0.1 eV, so beside a steep edge they take in its tail.", "The rest of the states lies in shells that aren't named, such as most elements' outer s, or in no orbital, as between the atoms. Most metals' empty p shells aren't projected on, so their neighbours' counts and shares take in part of that weight.", "The empty d shell of Sr is projected on for the shares, and not for the counts.", "The d shells of Sr and La are wide enough to take in part of the neighbours' states, so their weight in the filled states and at the Fermi level can be too high.", "The f shell of La is empty in the free atom, so its count is mixed in from other states, and its weight in the filled states and at the Fermi level depends much on the projection.", "These states are calculated without spin–orbit coupling, which would split In 5p."], "structure": {"cell": {"a": 4.012, "c": 11.875}, "sites": [["Sr", "1a", 0, 0, 0], ["La", "2g", 0, 0, 0.3335], ["In", "1d", 0.5, 0.5, 0.5], ["In", "2h", 0.5, 0.5, 0.1759]], "relaxed_in": "r²SCAN", "starting_structure": "a calculated one from the Alexandria database"}, "values": {"filled_shells": {"La 5d": {"electrons_per_atom": 2.2, "centre_eV": -1.87, "lower_mark_eV": -5.3, "upper_mark_eV": -0.3}, "La 4f": {"electrons_per_atom": 0.1, "centre_eV": -1.01, "lower_mark_eV": -3.3, "upper_mark_eV": -0.2}, "In 5s": {"electrons_per_atom": 1.3, "centre_eV": -5.35, "lower_mark_eV": -6.3, "upper_mark_eV": -3.4}, "In 5p": {"electrons_per_atom": 2.2, "centre_eV": -1.43, "lower_mark_eV": -3.5, "upper_mark_eV": -0.4}}, "states_at_the_fermi_level_per_eV_per_atom": 0.55, "mean_states_per_eV_per_atom_in_ranges_from_the_fermi_level": {"−1.5 to 0 eV": 0.71, "−0.3 to 0 eV": 0.58, "0 to 0.3 eV": 0.69, "0 to 1.5 eV": 1.12}, "shares_at_the_fermi_level_percent": {"La 5d": 47, "In 5p": 30, "Sr 4d": 12, "La 4f": 5, "In 5s": 4, "the rest": 3}, "states_at_the_fermi_level_per_eV_per_atom_of_its_element": {"Sr 4d": 0.39, "La 5d": 0.77, "La 4f": 0.075, "In 5s": 0.041, "In 5p": 0.33}}, "ground_state": {"method": "r²SCAN", "program": "our DFT code", "energy_above_hull_meV_per_atom": 31, "magnetic_order": "none"}, "notes_on_the_results": {"notes": ["Within 1.5 eV of the Fermi level the density of states, per eV and atom and averaged over about 0.1 eV, is highest (1.78) at the upper end of that range. Within 1.5 eV of the Fermi level it is lowest (0.55) at the Fermi level."]}, "run_times": {"this_property": ["Our DFT code, r²SCAN single point with density of states, 2 runs (6 atoms, 243 k-points, 1,536-point k-mesh for the density of states): 43 to 53 s each on 4 vCPUs (AMD EPYC).", "Of these, the runs added for the analysis of the shells (methods run: r²SCAN) used 2.9 vCPU-minutes.", "Of these, the runs added for the analysis of the Fermi level (methods run: r²SCAN) used 3.5 vCPU-minutes.", "A calculation may also rest on runs that weren't added for it."]}}